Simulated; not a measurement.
{"property": "core-level binding energies and their shifts (XPS)", "surface": "fluorinated monoclinic HfO₂(-111), with 18.3 F per nm²", "species": "O3 (ozone), adsorbed whole. 1 of its O is bonded to 1 Hf of the surface.", "structure_from": "r²SCAN+rVV10 in our DFT code relaxed it, after a search with a learned potential. It's the lowest structure found in which the adsorbate stays whole, and its reactions, which may lead lower, weren't searched for. In that functional it lies at -0.52 eV from the clean slab and the free adsorbate.", "series": ["Core levels after adsorption of oxidants on fluorinated monoclinic HfO₂(-111), with 18.3 F per nm², changing the oxidant", "Core levels after adsorption of O3 on fluorinated crystalline oxides, changing the oxide", "Core levels after adsorption of O3 on monoclinic HfO₂(-111), changing how the surface is ended"], "slab": "The slab was cut from the bulk crystal, with 3 trilayers, of which the lowest is held. Some of the top layer's O were each exchanged for two F, at places that were sought with the learned potential PET-MAD and ranked in r²SCAN+rVV10. That layer is an oxyfluoride, with about a quarter of the F below the surface. Its back has the same ending, which is held too. Here its cell has 48 F, 36 Hf and 51 O in all, on 1.31 nm², which makes 0.76 of the added species per nm². The clean face is metastable, as a rearranged form of a slab of 132 atoms lies about 2.0 eV lower in r²SCAN+rVV10.", "definition": "A binding energy is the energy that takes one electron out of that atom's core shell, with the other electrons relaxed and the nuclei held, as in the main line of an X-ray photoelectron spectrum (XPS). It counts from the clean face's vacuum level, with the substrate's own lines held where they are on the clean face, as spectra are aligned in practice. A measured spectrum counts from the sample's Fermi level, and so lies several eV lower, so it's the distances between the lines here, the substrate's included, that compare with one. A shift is this line less the other, so that a positive one is a higher binding energy. Its initial-state part is the change in the depth of the shell's Kohn–Sham level without a hole, and its final-state part is the rest, which is negative where the hole is better screened. Satellites, multiplets and vibrations are left out.", "method": "Plane-wave PAW DFT in VASP 6.6.1, in r²SCAN, HSE06 and PBEsol, all on that one structure, with a cutoff of 450 eV, real-space projectors, Gaussian smearing of 0.05 eV, the Γ point, and the Coulomb kernel cut off across the vacuum. The PAW files are F, Hf_sv_GW and O. Each energy is the difference of two self-consistent total energies, with and without the hole (ΔSCF). The hole is spherical and has no spin, and the rest of the core is frozen. The runs have no spin. The electron leaves the slab. Our own classical correction turns the thin slab, with a hole in every cell, into a thick solid with one hole. It treats the hole as a charge in a layered dielectric (after Komsa and Pasquarello, Phys. Rev. Lett. 110, 095505, 2013), whose permittivity is the slab's own answer to a field in r²SCAN. With a hole the bands' fillings are held, with few or no empty bands, so VASP's warnings of too few bands and of their order are expected. The energy is minimised until a step gains under 3 meV, or for at most 16 steps (twice, if those still gain over 30), in PBEsol from the ground state's orbitals, and then in each other functional from the last one's. That aims at the state which grows out of the ground state, though where the hole pulls an empty level down, electrons can drift into it. Charges are Bader's, from critic2, and count the hole's own. They're only a rough guide to a shift, since a hole makes its atom's basin swell, and the border between two atoms of one element moves easily. So a species' gain of Bader electrons overstates what the hole draws from the slab, most of all where its atom is bonded to the surface. A bond here is a distance within about 0.4 Å of the sum of two covalent radii.", "scale": "The calculation gives only differences, so each functional is made to match one measured line of each element, which no shift depends on: O 1s at 539.9 eV in H2O gas (as given by Ozaki et al., 2016); Hf 4f7/2 at 14.2 eV from the Fermi level in hafnium (as given by the X-Ray Data Booklet), with HSE06 made to match r²SCAN on HfCl4 gas instead. ", "known_errors": "Our lab check was on OH, water and small molecules on oxides, half of them on TiO₂. r²SCAN missed 14 measured shifts between two lines of one element in one sample by 0.30 eV on average, or 11% of their mean size (HSE06 by 0.31 eV and PBEsol by 0.29 eV), and by 1.1 at most, and had the right sign in 14 of the 14 of 0.2 eV or more. It missed 4 distances between lines of unlike elements by 0.34 eV on average, or 0.16% (HSE06 by 0.26 eV and PBEsol by 0.53 eV), and by 0.5 at most. That met our own marks. It had no case like this one, with such a species on this sort of substrate, so these values' errors may be larger. A transition metal's own line in a compound is less sure: r²SCAN missed 6 measured shifts of Ti, Cr, Fe and Co between gases by 0.45 eV on average, or 18% (HSE06 by 0.30 eV). The scale of Hf is set in a metallic crystal, and carries over to other materials less well. On such scales r²SCAN's binding energies of gases were off from measurements by -0.1 to +0.1 eV for Sn, -1.2 to -0.3 eV for Ti, -1.1 to -0.3 eV for Cr, +0.3 to +0.4 eV for Fe and +0.2 to +0.9 eV for Co (at most 0.3%), and no other element was tested. A distance between such a line and another element's has that error too, and shifts between like compounds should be surer. On the molecules by which we chose the PAW files, r²SCAN's shifts differed on average from those of all-electron PySCF, whose whole core relaxes, by 0.03 eV for O (2%; 8 molecules; 0.05 eV in the final-state part alone) and 0.04 eV for Hf (2%; 3 molecules; 0.25 eV in the final-state part alone). In tests on a few insulators and semiconductors, a line moved by 0.03 eV on average and 0.16 at most with the holes twice as far apart, at the same coverage (21 holes, in PBEsol); by 0.03 eV on average and 0.10 at most with a thicker slab (9 holes, in PBEsol); by 0.01 eV on average and 0.08 at most with a finer k-mesh (15 holes, in PBEsol); by 0.03 eV on average and 0.13 at most with a cutoff of 600 eV and exact projectors (9 holes, in r²SCAN). Between our thin slabs of one compound, the distance of the substrate's own lines from each other varies by up to about 0.4 eV (0.7 in SrTiO₃). No shift of a surface species from a free molecule was checked against measurements, and such a one also has the error of the face's vacuum level. The lines are for this coverage, and include the field of the species in the other cells. In three PBEsol tests outside metals, a quarter of the coverage moved a line by 0.14 to 0.37 eV, or 14 to 27% of the species' change to the vacuum level. A line also depends on its structure: bonds 0.02 Å shorter moved one molecule's Hf 4f by 0.22 eV.", "substrate": {"about": "Its own lines are of a hole on one atom near the clean slab's middle, which is only 5 Å under its outermost atoms, moved by their initial-state shifts to the mean of that element's atoms there.", "binding_energy_eV": {"Hf 4f7/2": {"r²SCAN": 23.8, "HSE06": 23.9, "PBEsol": 23.3}, "O 1s": {"r²SCAN": 537.84, "HSE06": 537.95, "PBEsol": 537.83}}, "standard_deviation_of_those_atoms'_levels_in_r²SCAN_eV": {"Hf": 0.08, "O": 0.21}, "electronic_permittivity_in_the_slab's_middle_in_r²SCAN": 4.4, "change_of_the_vacuum_level_from_the_clean_face's_in_r²SCAN_eV": -0.38}, "lines": [{"line": "O 1s", "atom": "O1", "which_is": "O in O3, bonded to O, and to Hf of the surface", "atoms_like_it_with_itself": 1, "bond_lengths_ang": {"O": [1.27], "surface Hf": [2.6]}, "height_over_the_clean_face's_outermost_heavy_atom_ang": 0.3, "doubt": "Its energy was slow to settle, probably as electrons drifted into a level that the hole pulls down. So every functional's value may include some or all of that transfer, and a measured line may be split, or lie higher. ", "binding_energy_eV": {"r²SCAN": 540.24, "HSE06": 540.84, "PBEsol": 540.17}, "shifts": [{"from": "the substrate's own line", "eV": {"r²SCAN": 2.4, "HSE06": 2.89, "PBEsol": 2.34}, "initial-state_part_in_r²SCAN_eV": 2.78, "final-state_part_in_r²SCAN_eV": -0.38}, {"from": "free O3's O bonded to O", "eV": {"r²SCAN": -1.51, "HSE06": -0.91, "PBEsol": -1.6}, "initial-state_part_in_r²SCAN_eV": 1.73, "final-state_part_in_r²SCAN_eV": -3.24}], "in_r²SCAN": {"bader_charge_without_and_with_the_hole_e": [-0.17, -0.12], "species'_gain_of_bader_electrons_with_the_hole": 0.59, "correction_for_the_hole's_images_already_included_eV": 2.3}}, {"line": "O 1s", "atom": "O2", "which_is": "O in O3, bonded to O", "atoms_like_it_with_itself": 1, "bond_lengths_ang": {"O": [1.24]}, "height_over_the_clean_face's_outermost_heavy_atom_ang": 0.9, "doubt": "Its energy was slow to settle, probably as electrons drifted into a level that the hole pulls down. So every functional's value may include some or all of that transfer, and a measured line may be split, or lie higher. ", "binding_energy_eV": {"r²SCAN": 540.33, "HSE06": 540.97, "PBEsol": 540.24}, "shifts": [{"from": "the substrate's own line", "eV": {"r²SCAN": 2.5, "HSE06": 3.02, "PBEsol": 2.41}, "initial-state_part_in_r²SCAN_eV": 2.86, "final-state_part_in_r²SCAN_eV": -0.36}, {"from": "free O3's O bonded to O", "eV": {"r²SCAN": -1.41, "HSE06": -0.79, "PBEsol": -1.53}, "initial-state_part_in_r²SCAN_eV": 1.81, "final-state_part_in_r²SCAN_eV": -3.22}], "in_r²SCAN": {"bader_charge_without_and_with_the_hole_e": [-0.04, -0.03], "species'_gain_of_bader_electrons_with_the_hole": 0.61, "correction_for_the_hole's_images_already_included_eV": 2.3}}, {"line": "O 1s", "atom": "O3", "which_is": "O in O3, bonded to 2 O", "atoms_like_it_with_itself": 1, "bond_lengths_ang": {"O": [1.24, 1.27]}, "height_over_the_clean_face's_outermost_heavy_atom_ang": 1.2, "doubt": "Its energy was slow to settle, probably as electrons drifted into a level that the hole pulls down. So every functional's value may include some or all of that transfer, and a measured line may be split, or lie higher. The functionals differ by over 1 eV, which is far more than usual.", "binding_energy_eV": {"r²SCAN": 545.13, "HSE06": 546.02, "PBEsol": 544.98}, "shifts": [{"from": "the substrate's own line", "eV": {"r²SCAN": 7.29, "HSE06": 8.07, "PBEsol": 7.15}, "initial-state_part_in_r²SCAN_eV": 7.59, "final-state_part_in_r²SCAN_eV": -0.3}, {"from": "free O3's O bonded to 2 O", "eV": {"r²SCAN": -2.17, "HSE06": -1.5, "PBEsol": -2.27}, "initial-state_part_in_r²SCAN_eV": 1.53, "final-state_part_in_r²SCAN_eV": -3.7}], "in_r²SCAN": {"bader_charge_without_and_with_the_hole_e": [0.23, 0.14], "species'_gain_of_bader_electrons_with_the_hole": 0.72, "correction_for_the_hole's_images_already_included_eV": 2.26}}, {"line": "Hf 4f7/2", "atom": "Hf4", "which_is": "surface Hf bonded to 3 O and 4 F, and to O of the species", "atoms_like_it_with_itself": 1, "bond_lengths_ang": {"O": [1.96, 2.01, 2.26], "F": [2.04, 2.06, 2.14, 2.37], "species O": [2.6]}, "height_over_the_clean_face's_outermost_heavy_atom_ang": -2.2, "binding_energy_eV": {"r²SCAN": 24.87, "HSE06": 25.03, "PBEsol": 24.31}, "shifts": [{"from": "the substrate's own line", "eV": {"r²SCAN": 1.07, "HSE06": 1.13, "PBEsol": 1.01}, "initial-state_part_in_r²SCAN_eV": 0.81, "final-state_part_in_r²SCAN_eV": 0.26}], "in_r²SCAN": {"bader_charge_without_and_with_the_hole_e": [2.71, 2.89], "correction_for_the_hole's_images_already_included_eV": 2.26}}], "agreement_of_the_functionals": {"shifts_whose_sign_they_agree_on": 7, "shifts_whose_sign_they_disagree_on": 0, "their_mean_span": "0.63 eV, or 24% of the shifts' mean size"}, "clean_face's_top_atoms'_binding_energies_in_r²SCAN_eV": ["Hf bonded to 5 F and 3 O, 1.8 Å deep: 24.59", "O bonded to 3 Hf, 1.9 Å deep: 538.40", "Hf bonded to 5 F and 4 O, 2.1 Å deep: 25.17", "Hf bonded to 3 O and 4 F, 2.2 Å deep: 24.73", "Hf bonded to 3 F and 4 O, 2.7 Å deep: 24.60"], "structure": {"about": "In Å, with z along the outward normal. The atoms with lines are numbered, and the rest of the species and the slab's nearest atoms follow.", "cell_ang": [[11.87, 0.0, 0.0], [-4.945, 11.033, 0.0], [0.0, 0.0, 23.0]], "atoms": ["O1 0.00 0.00 0.00", "O2 1.25 1.65 0.62", "O3 0.48 0.72 0.93", "Hf4 0.81 0.07 -2.47", "O 0.35 1.96 -2.23", "O 0.77 -0.36 -4.44", "F 2.26 -0.39 -1.12", "F -0.37 -1.50 -1.86", "F 2.77 0.54 -3.18", "O -1.30 0.39 -3.22", "F 1.88 -2.01 -2.80", "F -1.95 1.31 -0.86", "F 1.51 4.28 -0.30", "F 2.95 2.59 -1.44", "F 0.87 -3.05 -0.31", "Hf 3.89 -1.31 -2.37", "Hf -0.91 0.58 -5.38", "Hf -2.17 -1.47 -3.05", "Hf -1.73 2.38 -2.41", "Hf 1.20 3.78 -2.10"]}, "run_times": ["the ground state of a slab in VASP, in PBEsol and then r²SCAN and then HSE06, with its answer to a field (135 atoms): 3,986 s on 16 vCPUs (Intel Xeon).", "a core hole of a slab in VASP, in PBEsol and then r²SCAN and then HSE06, 4 runs (135 atoms): 2,561 to 3,916 s each on 16 vCPUs (AMD EPYC, Intel Xeon)."]}